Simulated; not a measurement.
{"formula": "Cs2Pu2ZrS6", "space_group": "C2/m", "property": "magnetic ordering temperature, exchange couplings and magnons", "method": {"name": "r²SCAN+rVV10 fit to collinear orders' energies, with a classical Monte Carlo", "program": "The DFT code and UppASD 6.0.2", "known_error": "Our tests had too few crystals with such spins to give its error."}, "notes": ["The couplings are from the energies of collinear orders, with the relaxed crystal held. 14 runs were made, in cells of up to 22 atoms. The k-meshes have 30 to 63 points. The order's distortion, which is averaged out of the structure, is left out of these runs too. It lowers the calculated order, so the model can understate that order's stability and its ordering temperature.", "The Curie–Weiss temperature is much rougher than an ordering temperature, and can have the wrong sign where couplings compete.", "With the same couplings, quantum spins S would have mean-field and Curie–Weiss temperatures (S + 1)/S times as large as these classical ones.", "The remaining notes are on the crystal's structure and ground state.", "A partly filled 5f shell has several states in r²SCAN, and a calculation can end in one that is up to 0.1 eV per atom above the lowest, with another gap and another ranking of the magnetic orders.", "r²SCAN puts the filled 5f levels of plutonium too high and the empty ones too low, so the real gap may be much wider than r²SCAN's.", "With spin–orbit coupling a gap in r²SCAN+rVV10 is usually too narrow, so it needn't be nearer the real one than the gap without.", "r²SCAN+rVV10 can choose the wrong magnetic order, or give one to a crystal that really has none."], "caution": "Some of these results are doubtful; see the notes after them.", "values": {"neel_temperature_K": null}, "structure": {"cell": {"a": 6.975, "b": 11.906, "c": 8.458, "beta": 106.19}, "sites": [["Cs", "4g", 0, 0.17, 0], ["Pu", "4h", 0, 0.3336, 0.5], ["Zr", "2c", 0, 0, 0.5], ["S", "4i", 0.2497, 0, 0.3228], ["S", "8j", 0.2176, 0.1561, 0.6781]], "relaxed_in": "r²SCAN+rVV10", "starting_structure": "a calculated one from the Alexandria database"}, "ground_state": {"method": "r²SCAN+rVV10", "program": "dft", "energy_above_hull_meV_per_atom": 19, "magnetic_order": "antiferromagnetic"}, "notes_on_the_results": {"notes": ["The fit is too poor for any of the figures below to be given as a value. Such a misfit comes from couplings of more than two spins, from orbitals that are filled differently in different orders, or from longer couplings than could be fitted.", "They are fitted to E = −Σ J e·e over pairs of unit vectors, so a positive J favours parallel spins. There are 6 couplings, out to 8.4 Å, which take in those of longer bonds. Of the couplings, 5 are too small to tell from none, and taken as none. The fit has no separate term for one bond within that reach, at 8.02 Å, so its coupling is either missing or taken in by others. The fit misses the energies by 5.3 meV per spin, where those energies span 18 meV per spin. The spins are Pu 5.0 μB, by the orders' net moments. Spin–orbit coupling is left out, and the functional describes the f moments of Pu badly, so what follows may be far from the truth.", "The chief couplings in meV, each with the first atom's number of such neighbours: Pu–Pu +5.01 (1 at 3.96 Å).", "All of one atom's couplings add up to: Pu +5.01 meV.", "In the model this order is stable against every small turn, so no spiral, canting or other order lies lower.", "In a classical Monte Carlo (UppASD) it is disordered even at a twenty-fifth of the 19 K of mean field, so no ordering temperature or magnons are given. Its couplings of over a twentieth of the strongest join the spins only into small groups. The Curie–Weiss temperature is +19 K for these classical spins.", "The remaining notes are on the crystal's structure and ground state.", "The ground state's moments on plutonium are the spins alone, without the orbital moments that spin–orbit coupling brings. The real moments on plutonium, and their order, may be quite different, or they may vanish.", "In its magnetic order, a distortion strains the crystal by up to 0.4%, which is averaged out in the structure that is given."]}, "run_times": {"this_property": ["r²SCAN+rVV10 single point, 14 runs (spin-polarised): from 34 s (11 atoms, 63 k-points) to 12 min (22 atoms, 36 k-points) on 16 vCPUs (Intel Xeon), summing to 46 min.", "UppASD, classical Heisenberg Monte Carlo temperature scan with the model's ground state and spin waves (4 spins and 2 couplings per cell, supercells of some thousands of spins): 5 s on 16 vCPUs (Intel Xeon).", "Together these used 12 vCPU-hours."]}}